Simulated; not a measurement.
{"formula": "Cs2Mg3AcF12", "space_group": "R-3m", "property": "band gap", "method": {"name": "HSE06, without phonons or spin–orbit coupling", "program": "dft", "known_error": "In our tests HSE06 and r²SCAN disagreed on which magnets are half-metals, as on Co₂MnSi and Co₂FeSi, and we have no test of one spin's gap against measurement."}, "notes": ["HSE06 exaggerates a metal's splitting of the spins, and can make a half-metal of one that really has no such gap, or no moments.", "The calculation keeps the crystal's symmetry, so it could miss a gap that needs orbitals or charges to order, or atoms to pair.", "The remaining notes are on the crystal's structure and ground state.", "r²SCAN can give a metal moments that are too large, or that the real one lacks, and can choose the wrong order."], "caution": "The crystal's structure or ground state is in some doubt; see the notes after the results.", "values": {"band_gap_eV": 0.0, "gap_of_one_spin_eV": 9.53}, "structure": {"cell": {"a": 7.573, "c": 17.49}, "sites": [["Cs", "6c", 0, 0, 0.3947], ["Mg", "9d", 0.5, 0, 0.5], ["Ac", "3a", 0, 0, 0], ["F", "18h", 0.1216, 0.8784, 0.1497], ["F", "18h", 0.1579, 0.8421, 0.7207]], "relaxed_in": "r²SCAN", "starting_structure": "a calculated one from the Alexandria database"}, "ground_state": {"method": "r²SCAN", "program": "dft", "energy_above_hull_meV_per_atom": 61, "band_gap_eV": 0.0, "band_gap_with_spin_orbit_eV": 0.0, "magnetic_order": "ferromagnetic", "kind_of_order_is_decided_in_this_method": false}, "notes_on_the_results": {"notes": ["It is a half-metal in HSE06: the majority spin has a gap of 9.53 eV, with the Fermi level about 0.6 eV above the gap's lower edge.", "In r²SCAN it is a half-metal too.", "The remaining notes are on the crystal's structure and ground state.", "The magnetic order is undecided, since a rougher run with opposed spins, which are slight within the atomic spheres, ended near or below parallel spins and wasn't followed up.", "The ground state's Fermi level lies less than 0.1 eV below a gap of about 7.9 eV, with 1 hole between them for every 18 atoms. The crystal's carriers and moments are those of holes in its anions' p bands. A functional without exact exchange spreads such holes too far, and so can a hybrid on the same symmetric structure. A real crystal would probably trap them, on single anions or in bonds between two, and not be a magnetic metal."]}, "run_times": {"this_property": ["HSE06 single point with band energies (18 atoms, 50 k-points, bands at 5 k-points, spin-polarised): 92 s on 32 vCPUs (Intel Xeon)."]}}